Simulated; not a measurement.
{"material": "amorphous Mo₇₂Al₂₈", "family": "amorphous metals", "design": {"base": "Mo", "second": "Al", "second_percent": 28, "third": null, "third_percent": 0, "fourth": null, "fourth_percent": 0}, "nominal_atomic_percent": {"Al": 28.0, "Mo": 72.0}, "method": "One cell of this glass, which learned potentials quenched from the melt and DFT then relaxed. One cell's values scatter about the glass's. So fast a quench leaves more disorder than a real glass has, and the composition may really crystallise or unmix. VASP then calculated the cells in r²SCAN at one k-point, without spin. A cell counts as relaxed if no force is over 0.15 eV/Å. For the moduli, our DFT code relaxed the atoms of this cell further, to a tolerance of 0.01 eV/Å, in r²SCAN at one k-point, at VASP's volume and with spin treated as in VASP. No atom moved by more than 0.03 Å. Our DFT code then relaxed the atoms again under each of six strains, at ±1%. A cell gives no moduli if an atom then moves by over 0.15 Å. One k-point is coarse for a metal, so a finer mesh could move the moduli either way. The moduli are Voigt's averages, an upper bound. Neighbours are counted within the mean of their solid-angle shells, and their means are over the atoms. The mean bond length is over all those pairs. The check against measurements used each kind of bond's median instead, and not this mean. The formation energy is from the elements' crystals and molecules, whose runs had their own cutoff and k-meshes, with no correction.", "check_against_measurements": {"summary": "Against measurements on amorphous metals, this method's mean error, and its root-mean-square error in a change, were: density 3% high and 9% (31 cases); Young's modulus 9% low and 17% (58 cases, and 2 with no value). Over amorphous materials of all sorts, they were 1% high and 2% for 50 bond lengths, and 1% high and 13% for 53 coordination numbers. No formation energy or thermal conductivity was compared. Magnetisations were compared almost only for alloys rich in Fe, Co and Ni. The spins start parallel, so a dilute alloy can keep a moment here and really be no ferromagnet, as Co₄₅Y₅₅ did, with 0.12 T. Moduli for which DFT relaxed the atoms under strain, as here, weren't compared with measurements. In those that were, a learned potential proposed how the atoms shift, which relaxes them less fully, and so gives stiffer values. So this record's method is probably further below measured moduli, on average, than that comparison shows.", "properties": {"density": {"bar": "missed, with an error in a change of 9%, against a bar of 5.5% and 80% for predicting no change", "least_change_taken_as_resolved": "10%"}, "Young's modulus": {"bar": "unchecked", "least_change_taken_as_resolved": "22%"}}}, "atoms_in_the_cell": {"Al": 28, "Mo": 72}, "density_g_per_cm3": 8.078, "youngs_modulus_gpa": 156.394, "mean_coordination": 12.84, "mean_bond_length_angstrom": 2.87, "formation_energy_ev_per_atom": 0.068, "bulk_modulus_gpa": 193.923, "shear_modulus_gpa": 57.262, "failures": [], "structure_from_the_learned_potential": {"cubic_cell_side_angstrom": 11.643, "positions_angstrom": {"Al": [[6.946, 5.242, 1.662], [2.768, 11.086, 1.015], [7.923, 0.905, 8.079], [7.303, 0.433, 3.546], [4.348, 4.41, 2.09], [3.039, 1.559, 5.032], [5.798, 8.899, 7.036], [6.203, 9.42, 3.776], [11.62, 11.496, 8.977], [0.448, 0.881, 5.776], [9.392, 6.55, 4.864], [10.552, 7.885, 2.869], [10.071, 10.593, 6.837], [8.827, 9.677, 1.43], [3.209, 2.987, 9.7], [6.807, 10.4, 10.934], [10.234, 1.979, 7.36], [9.502, 6.334, 9.157], [6.002, 4.447, 6.808], [2.313, 10.548, 4.194], [4.201, 10.759, 6.129], [2.063, 6.061, 5.707], [3.52, 9.449, 8.378], [3.088, 7.226, 9.788], [10.967, 8.634, 11.549], [11.322, 2.743, 3.663], [3.403, 1.102, 7.714], [10.855, 4.158, 8.519]], "Mo": [[5.658, 8.197, 9.678], [4.85, 5.167, 9.288], [11.335, 10.351, 4.344], [8.473, 8.37, 10.411], [3.469, 3.695, 6.817], [0.12, 5.556, 4.053], [7.735, 2.548, 6.01], [4.639, 0.0, 3.578], [7.289, 10.906, 5.935], [2.411, 3.846, 4.007], [1.335, 0.988, 2.715], [5.73, 11.175, 1.41], [5.369, 6.921, 2.979], [2.75, 6.287, 2.739], [1.075, 2.135, 8.362], [7.771, 9.891, 8.488], [9.393, 0.822, 5.128], [0.708, 9.728, 1.941], [7.349, 4.851, 4.32], [0.329, 6.268, 1.237], [4.595, 0.865, 11.083], [5.456, 11.206, 8.626], [1.375, 9.39, 10.122], [4.206, 6.698, 7.308], [6.715, 7.03, 5.483], [7.174, 1.353, 10.576], [10.021, 4.586, 11.112], [8.89, 9.407, 4.45], [6.983, 6.673, 8.232], [9.928, 3.932, 5.367], [8.534, 0.634, 0.88], [1.929, 5.132, 8.44], [7.17, 5.88, 10.739], [10.82, 8.787, 8.648], [3.912, 9.004, 2.311], [8.875, 8.118, 7.004], [8.525, 2.744, 3.129], [1.242, 3.862, 1.758], [10.087, 1.917, 10.125], [11.176, 6.175, 6.973], [5.521, 1.369, 6.26], [3.793, 8.279, 5.096], [2.13, 7.944, 0.561], [11.294, 8.254, 5.679], [9.175, 6.783, 0.612], [1.35, 10.247, 6.936], [6.191, 2.27, 1.73], [4.176, 9.52, 11.089], [3.618, 1.869, 2.026], [2.757, 5.127, 11.454], [5.433, 3.709, 11.285], [10.226, 0.236, 2.668], [8.138, 3.365, 0.345], [1.605, 7.84, 7.655], [5.353, 2.961, 4.269], [5.66, 2.46, 8.73], [2.521, 0.005, 9.854], [0.806, 3.599, 6.211], [10.674, 2.431, 1.099], [8.55, 5.196, 6.936], [0.764, 3.87, 10.69], [1.434, 8.085, 3.759], [4.514, 5.429, 4.807], [1.637, 1.68, 11.545], [4.676, 6.626, 0.344], [9.804, 4.935, 2.501], [7.958, 7.406, 2.902], [9.426, 10.903, 10.285], [7.902, 3.776, 9.066], [6.506, 8.255, 0.891], [0.365, 6.552, 10.06], [11.485, 11.448, 0.212]]}}, "structure_relaxed_by_dft": {"cubic_cell_side_angstrom": 11.636, "positions_angstrom": {"Al": [[6.949, 5.241, 1.624], [2.874, 11.131, 1.055], [7.974, 0.9, 8.105], [7.31, 0.379, 3.527], [4.39, 4.418, 2.084], [3.056, 1.548, 5.033], [5.775, 8.882, 7.025], [6.182, 9.395, 3.798], [11.567, 11.48, 8.949], [0.486, 0.838, 5.871], [9.387, 6.543, 4.821], [10.547, 7.944, 2.827], [10.014, 10.59, 6.836], [8.701, 9.657, 1.432], [3.216, 2.994, 9.678], [6.736, 10.408, 10.857], [10.224, 2.014, 7.348], [9.502, 6.379, 9.136], [6.008, 4.426, 6.815], [2.301, 10.507, 4.266], [4.214, 10.747, 6.115], [2.078, 6.034, 5.706], [3.506, 9.424, 8.35], [3.063, 7.21, 9.784], [10.923, 8.696, 11.562], [11.352, 2.704, 3.671], [3.344, 1.102, 7.69], [10.793, 4.171, 8.536]], "Mo": [[5.647, 8.19, 9.654], [4.821, 5.174, 9.267], [11.286, 10.375, 4.339], [8.444, 8.397, 10.393], [3.49, 3.681, 6.819], [0.126, 5.542, 4.054], [7.722, 2.526, 5.98], [4.624, 11.603, 3.569], [7.298, 10.917, 5.968], [2.448, 3.85, 4.036], [1.397, 0.947, 2.727], [5.739, 11.162, 1.398], [5.376, 6.92, 2.977], [2.749, 6.288, 2.72], [1.051, 2.144, 8.425], [7.759, 9.883, 8.465], [9.413, 0.842, 5.132], [0.78, 9.813, 1.936], [7.358, 4.786, 4.302], [0.347, 6.282, 1.213], [4.617, 0.917, 11.092], [5.375, 11.241, 8.64], [1.362, 9.381, 10.082], [4.184, 6.688, 7.337], [6.686, 6.986, 5.471], [7.15, 1.366, 10.555], [9.986, 4.615, 11.11], [8.854, 9.39, 4.447], [6.968, 6.655, 8.211], [9.929, 3.956, 5.332], [8.551, 0.616, 0.86], [1.888, 5.103, 8.414], [7.173, 5.916, 10.719], [10.803, 8.77, 8.637], [3.875, 8.998, 2.333], [8.809, 8.116, 6.934], [8.6, 2.635, 3.103], [1.246, 3.893, 1.803], [10.059, 1.905, 10.097], [11.156, 6.159, 6.962], [5.51, 1.38, 6.283], [3.818, 8.252, 5.077], [2.139, 7.954, 0.548], [11.288, 8.285, 5.67], [9.198, 6.773, 0.633], [1.235, 10.16, 6.96], [6.215, 2.274, 1.741], [4.152, 9.552, 11.066], [3.644, 1.885, 2.098], [2.722, 5.097, 11.45], [5.432, 3.726, 11.267], [10.278, 0.236, 2.601], [8.154, 3.303, 0.352], [1.589, 7.795, 7.639], [5.376, 2.968, 4.28], [5.662, 2.471, 8.718], [2.528, 11.604, 9.86], [0.783, 3.575, 6.245], [10.749, 2.397, 1.073], [8.536, 5.184, 6.917], [0.717, 3.839, 10.695], [1.413, 8.028, 3.74], [4.532, 5.423, 4.808], [1.773, 1.732, 0.019], [4.666, 6.671, 0.322], [9.783, 4.87, 2.486], [7.943, 7.396, 2.888], [9.379, 10.925, 10.308], [7.895, 3.792, 9.093], [6.449, 8.295, 0.886], [0.39, 6.57, 10.06], [11.608, 11.472, 0.124]]}}, "run_times": ["melt and quench on the learned potential PET-MAD-S 1.6, 6 runs (100 atoms): 3,412 to 6,664 s each on 4 vCPUs (AMD EPYC, Intel Xeon).", "tight r²SCAN relaxation in our DFT code, 6 runs (100 atoms): 28 to 80 s each on 16 vCPUs (AMD EPYC, Intel Xeon).", "r²SCAN relaxations in our DFT code at a strain of each sign, 26 runs (100 atoms): 50 to 135 s each on 16 vCPUs (AMD EPYC, Intel Xeon)."]}